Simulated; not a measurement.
{"formula": "Y4Sb3S", "space_group": "Cmmm", "property": "Bader charges", "method": {"name": "r²SCAN+rVV10, with Bader's analysis of the density", "program": "our DFT code", "known_error": "In our tests on over 100 crystals, our DFT code's and VASP's mean charges of an element differed by 0.01 e in the median, and by about 0.3 e at most, in perchlorates, where our DFT code's match a calculation with all the electrons."}, "notes": ["A Bader charge is not an oxidation state: in a salt it's usually smaller, and in an alloy it also counts how the atoms share the space.", "Our own script averages the atoms' charges, and gives any maximum of the density on a bond between two like atoms of a non-metal or metalloid to those atoms.", "Electrons between the atoms, as in an electride, count as an atom's unless the density has a maximum there.", "The values leave out spin–orbit coupling."], "values": {"mean_charges_e": {"Y": 1.74, "Sb": -1.79, "S": -1.58}, "mean_basin_volumes_Å3": {"Y": 16.6, "Sb": 40.6, "S": 31.5}}, "structure": {"cell": {"a": 8.532, "b": 12.066, "c": 4.265}, "sites": [["Y", "4g", 0.2403, 0, 0], ["Y", "4j", 0, 0.2441, 0.5], ["Sb", "2c", 0.5, 0, 0.5], ["Sb", "4e", 0.25, 0.25, 0], ["S", "2d", 0, 0, 0.5]], "relaxed_in": "r²SCAN+rVV10", "starting_structure": "a calculated one from the Alexandria database"}, "ground_state": {"method": "r²SCAN+rVV10", "program": "our DFT code", "energy_above_hull_meV_per_atom": 38, "magnetic_order": "none"}, "run_times": {"this_property": ["Our DFT code, r²SCAN+rVV10 single point with Bader charges (8 atoms, 384 k-points): 30 s on 4 vCPUs (AMD EPYC)."]}}